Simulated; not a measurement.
{"formula": "SrMn7O12", "space_group": "Im-3", "property": "vacancy", "of": {"defect": "Sr vacancy", "charge": 0}, "method": {"name": "r²SCAN+U (U = 1.7 eV on Mn) supercell, relaxed in a fixed cell", "program": "dft", "known_error": ""}, "notes": ["It is in a ferromagnetic supercell of 80 atoms that repeats every 10.5 Å.", "No start put an electron or a hole on a chosen atom, so a lower state in which one is trapped may have been missed.", "In the compound the chemical potential of Sr is at most its element's, and wherever it is lower, the vacancy costs less by as much.", "The remaining notes are on the crystal's structure and ground state.", "r²SCAN+U can choose the wrong magnetic order, or give one to a crystal that really has none."], "caution": "The crystal's structure or ground state is in some doubt; see the notes after the results.", "values": {"formation_energy_with_its_atom_put_in_its_element_eV": 7.26, "the_same_with_no_atom_moved_eV": 8.07, "element_as": "fcc Sr (space group Fm-3m, ferromagnetic in r²SCAN, unlike the real metal; the moments lower that metal by about 8 meV per Sr atom)", "change_of_net_moment_muB": -2.0}, "structure": {"cell": {"a": 7.426}, "sites": [["Sr", "2a", 0, 0, 0], ["Mn", "6b", 0, 0.5, 0.5], ["Mn", "8c", 0.25, 0.25, 0.25], ["O", "24g", 0, 0.1799, 0.3116]], "relaxed_in": "r²SCAN+U (U = 1.7 eV on Mn)", "starting_structure": "a calculated one from the Materials Project"}, "ground_state": {"method": "r²SCAN+U", "program": "dft", "energy_above_hull_meV_per_atom": 0, "magnetic_order": "ferromagnetic", "kind_of_order_is_decided_in_this_method": false}, "notes_on_the_results": {"notes": ["Relaxing moves the nearest atoms: 12 O by 0.07 Å outwards.", "A learned potential (PET-OMat) gave DFT its first guess, and found no other low minimum by pushing the atoms around this vacancy.", "The remaining notes are on the crystal's structure and ground state.", "The Mn ions lie on a symmetry axis and, by a rough count from the net moment, may have their d level partly filled, and no run started from a Jahn–Teller distortion that alternates from ion to ion. So r²SCAN+U could have missed a gap that needs such a distortion, or an order of the orbitals or charges.", "The ground state's Fermi level lies about 1.0 eV above a gap of about 0.4 eV, with 3 electrons between them for every 20 atoms.", "The crystal comes out as a metal with its U, which suits insulators: a U favours moments, and an order of charges or orbitals that would open a gap can be missed."]}, "run_times": {"this_property": ["The learned potential PET-OMat, relaxations of a supercell with a vacancy (79 atoms, 1 defect position): 48 s on 16 vCPUs (AMD EPYC).", "r²SCAN+U relaxation in a fixed cell, 2 runs (3×3×3 k-mesh, spin-polarised): 28 s (79 atoms, 3 steps) and 34 s (80 atoms, 4 steps) on 16 vCPUs (AMD EPYC).", "r²SCAN+U single point, 3 runs (spin-polarised): from 20 s (20 atoms, 864 k-points) to 1.8 min (79 atoms, 6×6×6 k-mesh) on 16 vCPUs (AMD EPYC), summing to 2.5 min.", "r²SCAN+U single point (20 atoms, 108 k-points, spin-polarised): 17 s on 4 vCPUs (AMD EPYC).", "Together these used 71 vCPU-minutes.", "Its runs, timed or not, include those on the perfect crystal, but not any shared ones behind its element's energy."]}}